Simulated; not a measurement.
{"formula": "Fr3TcO3", "space_group": "P2_1/m", "property": "refractive index and optical absorption", "method": {"name": "r²SCAN+rVV10 by independent particles, moved to HSE06's gap, without excitons, local fields, phonons or spin–orbit coupling", "program": "dft", "known_error": "We have no test on magnets, and in our tests on 54 other crystals with direct gaps over 1.2 eV, it missed the refractive index measured below the gap by 3% on average."}, "notes": ["In a magnet one shift for all transitions is crude, and those within an ion's own shell, which colour many such crystals, are missing.", "Spin–orbit coupling, which is left out, may change the gap and this spectrum.", "The onsets share the error of HSE06's gap. In our one test on a magnet of a 4d or 5d metal HSE06's gap was about 2 eV wider than the measured one, and in 44 magnetic insulators of 3d metals it missed by 0.7 eV on average.", "The remaining notes are on the crystal's structure and ground state.", "Nearly all the compounds of Fr from which the hull is built are copies of like elements' compounds, so a missing competing phase is likelier than usual.", "Without a U, the gap in r²SCAN+rVV10 of a compound with moments on an open d shell can be several times too narrow.", "r²SCAN+rVV10 can choose the wrong magnetic order, or give one to a crystal that really has none."], "values": {"refractive_index_at_long_wavelengths": 2.02, "electronic_permittivity": 4.09, "refractive_index_at_589_nm": 2.14, "refractive_index_at_589_nm_by_polarisation": {"at 25° from c": 2.04, "at 36° from a": 2.07, "along b": 2.3}, "birefringence_at_long_wavelengths": 0.146, "birefringence_at_589_nm": 0.256, "abbe_number": null, "onset_of_direct_absorption_at_1_per_μm_eV": 2.62, "onset_above_band_gap_eV": 0.37, "onset_of_direct_absorption_at_10_per_μm_eV": 3.21, "direct_absorption_at_589_nm_per_μm": 0, "efficiency_of_an_ideal_solar_cell_0.5_μm_thick_by_direct_absorption_percent": 9.5}, "structure": {"cell": {"a": 7.822, "b": 6.235, "c": 8.109, "beta": 101.48}, "sites": [["Fr", "2e", 0.0984, 0.25, 0.3003], ["Fr", "2e", 0.6291, 0.25, 0.414], ["Fr", "2e", 0.6828, 0.25, 0.9233], ["Tc", "2e", 0.1973, 0.25, 0.7819], ["O", "2e", 0.2863, 0.25, 1.0076], ["O", "2e", 0.3534, 0.25, 0.6398], ["O", "2e", 0.9627, 0.25, 0.6937]], "relaxed_in": "r²SCAN+rVV10", "starting_structure": "a guess, made by putting other elements into another crystal's structure, with its cell estimated from like compounds, by learned potentials and a fit to DFT's volumes"}, "ground_state": {"method": "r²SCAN+rVV10", "program": "dft", "energy_above_hull_meV_per_atom": 0, "magnetic_order": "antiferromagnetic"}, "notes_on_the_results": {"notes": ["Every transition is moved up by 0.88 eV, which makes the least direct gap 2.32 eV, as in HSE06. The band gap in HSE06 is 2.24 eV, and without phonons nothing is absorbed between the two.", "The transition across r²SCAN+rVV10's least direct gap is forbidden or nearly so: its Kane energy 2|p|²/m is under 0.01 eV. The first transition at that point whose mean Kane energy is 1 eV or more lies 2.08 eV higher.", "Some polarisation reaches 1 per μm at 2.54 eV, and at 2.75 eV all of them do, a spread of 0.20 eV. The first polarisation lies at 47° from a and the last at 39° from c, 86° apart. In between, the strongest absorption falls back to 2.0 per μm, at 2.74 eV.", "Up to 9 eV, the mean ε₂, smoothed by 0.1 eV, has peaks of 3.0 at 4.2 eV, 3.5 at 6.9 eV and 3.2 at 8.5 eV.", "The mean index rises by 0.1446 from 656 to 486 nm, for an Abbe number of 7.9, which doesn't count, since the crystal absorbs at or near those wavelengths.", "Sunlight (AM1.5G) offers 9.9 mA/cm² above the band gap of 2.24 eV, of which a film 500 nm thick on a mirror, with no reflection at its front, absorbs 5.3 by direct transitions. With only the radiative loss of a perfect absorber with that gap, a film's efficiency would be 9.5%."]}, "run_times": {"this_property": ["HSE06 single point with band energies (28 atoms, 9 k-points, bands at 3 k-points, spin-polarised): 37 s on 32 vCPUs (AMD EPYC).", "r²SCAN+rVV10 single point with independent-particle optics, 2 runs (28 atoms, 48 k-points, spin-polarised): 46 s (1 k-point for the optics, 63 empty bands) and 2.3 h (158 empty bands, k·p interpolation between the k-points) on 16 vCPUs.", "Together these used 38 vCPU-hours."]}}